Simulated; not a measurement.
{"material": "amorphous Ho₀.₉Si₀.₁O₁.₅₅ on GaN", "family": "amorphous insulators on GaN and silicon carbide", "design": {"channel": "GaN", "host": "Ho", "guest": "Si", "share": 0.1, "nitrogen": 0}, "what": "one periodic stack of amorphous Ho₀.₉Si₀.₁O₁.₅₅ and GaN(0001), with two interfaces", "formula": "Ga120Ho36H18N120O71Si4", "method": "Quenched from the melt with the learned potential PET-MAD, and partly relaxed in r²SCAN (our DFT code) with the channel's inner planes held. The barriers use this stack's line-up, HSE06 edges for the channel, and dielectric-dependent PBE0 edges for the vibrating glass. The channel is two mirrored halves, whose backs are capped with hydrogen and face each other across a gap.", "check_against_measurements": {"summary": "Barriers for holes were compared with 18 photoemission values from three groups, mostly of simple oxides on GaN. A change of insulator within one group's values was 0.63 eV off, against 1.03 eV for predicting no change, but among the metal oxides alone it was hardly better than predicting no change. Barriers for electrons failed the same check (1.6 eV off, no better than no change), and oxynitrides, the interface's own dipole and the other properties are unchecked.", "properties": {"barrier for holes": {"bar": "missed, with an error in a change of 0.63 eV, where 0.5 was allowed and predicting no change gives 1.03", "least_change_taken_as_resolved": "0.65 eV"}}, "failed": {"barrier for electrons": "an error in a change of 1.63 eV, against a bar of 0.50 and 1.60 for predicting no change"}}, "known_limit": "Against 12 measured cases on GaN and SiC, ten of this method's conduction edges were within about 0.8 eV, as often high as low. MgO's was about 3 eV too low, and that of an oxide of Al and Ti 1.5 eV too high. So a change in the barrier for electrons between insulators was no better than predicting none. Where our DFT code holds a lanthanide's 4f shell in the core, it uses pslibrary's PAW files with an added f projector. That projector was set by agreement with VASP, so a repeat in VASP isn't wholly independent.", "caveats": ["The learned potential treated Ho as Y. DFT has Ho with its 4f shell in the core, so the edges leave out any 4f levels.", "By our own rule, a cell is partly crystallised if its cations' strongest Bragg peak is over half a perfect crystal's. Glassy ones have 0.15 to 0.4 of it, and some lie between.", "The hybrid's gaps of these glasses can miss those of real films by about 2 eV either way. Silica's is 9.9 eV against a measured 8.9 (Afanas'ev and Stesmans, 2000), and MgO's barriers on GaN are 2.3 eV for holes and 0.1 for electrons, against a measured 1.2 and 2.8 (Supardan and colleagues, 2019)."], "quench_ps": 13.8, "partly_crystallised": false, "strongest_bragg_peak_of_the_cations": 0.24, "barriers_ev": {"electrons": 1.527, "holes": 1.15}, "r2scan_gap_at_one_k_point_ev": 2.337, "largest_force_left_ev_angstrom": 0.152, "structure_from_learned_potential": {"lattice_angstrom": [[9.567, 5.524, 0.0], [-9.567, 5.524, 0.0], [0.0, 0.0, 45.813]], "sites_fractional": [["Ga", 0.9951, 0.4971, 0.6147], ["Ga", 0.1631, 0.8322, 0.6142], ["Ga", 0.9909, 0.9981, 0.6155], ["Ga", 0.167, 0.3314, 0.6146], ["Ga", 0.3265, 0.6623, 0.6117], ["Ga", 0.324, 0.159, 0.6106], ["Ga", 0.5011, 0.4978, 0.6147], ["Ga", 0.6604, 0.8261, 0.6102], ["Ga", 0.4991, 0.9924, 0.6137], ["Ga", 0.6609, 0.3269, 0.6026], ["Ga", 0.8303, 0.6644, 0.6113], ["Ga", 0.831, 0.1668, 0.612], ["N", 0.1582, 0.6639, 0.599], ["N", 0.3319, 0.9942, 0.5988], ["N", 0.1569, 0.1619, 0.5988], ["N", 0.3335, 0.4961, 0.5993], ["N", 0.4939, 0.8277, 0.5974], ["N", 0.4942, 0.3293, 0.598], ["N", 0.6636, 0.6601, 0.5976], ["N", 0.828, 0.9982, 0.5984], ["N", 0.6626, 0.1608, 0.5975], ["N", 0.8302, 0.4952, 0.5978], ["N", 0.9981, 0.8348, 0.5995], ["N", 0.0004, 0.3339, 0.5995], ["Ga", 0.1655, 0.6668, 0.5564], ["Ga", 0.3331, 0.9983, 0.5562], ["Ga", 0.1638, 0.1659, 0.5562], ["Ga", 0.3333, 0.4992, 0.5565], ["Ga", 0.4989, 0.8325, 0.5555], ["Ga", 0.497, 0.3336, 0.5547], ["Ga", 0.6658, 0.6653, 0.5555], ["Ga", 0.8337, 0.9997, 0.556], ["Ga", 0.6662, 0.1632, 0.5545], ["Ga", 0.8359, 0.5017, 0.5547], ["Ga", 0.0009, 0.835, 0.5565], ["Ga", 0.001, 0.3341, 0.5566], ["N", 0.0, 0.5, 0.5418], ["N", 0.1667, 0.8333, 0.5418], ["N", 0.0, 0.0, 0.5418], ["N", 0.1667, 0.3333, 0.5418], ["N", 0.3333, 0.6667, 0.5418], ["N", 0.3333, 0.1667, 0.5418], ["N", 0.5, 0.5, 0.5418], ["N", 0.6667, 0.8333, 0.5418], ["N", 0.5, 0.0, 0.5418], ["N", 0.6667, 0.3333, 0.5418], ["N", 0.8333, 0.6667, 0.5418], ["N", 0.8333, 0.1667, 0.5418], ["Ga", 0.0, 0.5, 0.4991], ["Ga", 0.1667, 0.8333, 0.4991], ["Ga", 0.0, 0.0, 0.4991], ["Ga", 0.1667, 0.3333, 0.4991], ["Ga", 0.3333, 0.6667, 0.4991], ["Ga", 0.3333, 0.1667, 0.4991], ["Ga", 0.5, 0.5, 0.4991], ["Ga", 0.6667, 0.8333, 0.4991], ["Ga", 0.5, 0.0, 0.4991], ["Ga", 0.6667, 0.3333, 0.4991], ["Ga", 0.8333, 0.6667, 0.4991], ["Ga", 0.8333, 0.1667, 0.4991], ["N", 0.1667, 0.6667, 0.4851], ["N", 0.3333, 1.0, 0.4851], ["N", 0.1667, 0.1667, 0.4851], ["N", 0.3333, 0.5, 0.4851], ["N", 0.5, 0.8333, 0.4851], ["N", 0.5, 0.3333, 0.4851], ["N", 0.6667, 0.6667, 0.4851], ["N", 0.8333, 1.0, 0.4851], ["N", 0.6667, 0.1667, 0.4851], ["N", 0.8333, 0.5, 0.4851], ["N", 0.0, 0.8333, 0.4851], ["N", 1.0, 0.3333, 0.4851], ["Ga", 0.1667, 0.6667, 0.4424], ["Ga", 0.3333, 1.0, 0.4424], ["Ga", 0.1667, 0.1667, 0.4424], ["Ga", 0.3333, 0.5, 0.4424], ["Ga", 0.5, 0.8333, 0.4424], ["Ga", 0.5, 0.3333, 0.4424], ["Ga", 0.6667, 0.6667, 0.4424], ["Ga", 0.8333, 1.0, 0.4424], ["Ga", 0.6667, 0.1667, 0.4424], ["Ga", 0.8333, 0.5, 0.4424], ["Ga", 0.0, 0.8333, 0.4424], ["Ga", 1.0, 0.3333, 0.4424], ["N", 0.0, 0.5, 0.4284], ["N", 0.1667, 0.8333, 0.4284], ["N", 0.0, 0.0, 0.4284], ["N", 0.1667, 0.3333, 0.4284], ["N", 0.3333, 0.6667, 0.4284], ["N", 0.3333, 0.1667, 0.4284], ["N", 0.5, 0.5, 0.4284], ["N", 0.6667, 0.8333, 0.4284], ["N", 0.5, 0.0, 0.4284], ["N", 0.6667, 0.3333, 0.4284], ["N", 0.8333, 0.6667, 0.4284], ["N", 0.8333, 0.1667, 0.4284], ["Ga", 0.0, 0.5, 0.3857], ["Ga", 0.1667, 0.8333, 0.3857], ["Ga", 0.0, 0.0, 0.3857], ["Ga", 0.1667, 0.3333, 0.3857], ["Ga", 0.3333, 0.6667, 0.3857], ["Ga", 0.3333, 0.1667, 0.3857], ["Ga", 0.5, 0.5, 0.3857], ["Ga", 0.6667, 0.8333, 0.3857], ["Ga", 0.5, 0.0, 0.3857], ["Ga", 0.6667, 0.3333, 0.3857], ["Ga", 0.8333, 0.6667, 0.3857], ["Ga", 0.8333, 0.1667, 0.3857], ["N", 0.1667, 0.6667, 0.3717], ["N", 0.3333, 1.0, 0.3717], ["N", 0.1667, 0.1667, 0.3717], ["N", 0.3333, 0.5, 0.3717], ["N", 0.5, 0.8333, 0.3717], ["N", 0.5, 0.3333, 0.3717], ["N", 0.6667, 0.6667, 0.3717], ["N", 0.8333, 1.0, 0.3717], ["N", 0.6667, 0.1667, 0.3717], ["N", 0.8333, 0.5, 0.3717], ["N", 0.0, 0.8333, 0.3717], ["N", 1.0, 0.3333, 0.3717], ["H", 0.3333, 1.0, 0.3494], ["H", 0.1667, 0.1667, 0.3494], ["H", 0.3333, 0.5, 0.3494], ["H", 0.5, 0.8333, 0.3494], ["H", 0.6667, 0.6667, 0.3494], ["H", 0.6667, 0.1667, 0.3494], ["H", 0.8333, 0.5, 0.3494], ["H", 0.0, 0.8333, 0.3494], ["H", 1.0, 0.3333, 0.3494], ["Ga", 0.0007, 0.4997, 0.9978], ["Ga", 0.16, 0.8335, 0.0023], ["Ga", 0.0023, 0.004, 0.0049], ["Ga", 0.168, 0.3347, 0.9998], ["Ga", 0.3354, 0.6679, 0.9992], ["Ga", 0.3367, 0.1634, 0.9975], ["Ga", 0.4999, 0.4971, 0.9998], ["Ga", 0.6744, 0.8414, 0.9985], ["Ga", 0.5002, 0.9971, 0.0008], ["Ga", 0.6672, 0.3346, 0.9993], ["Ga", 0.8308, 0.6643, 0.001], ["Ga", 0.8315, 0.1709, 0.9988], ["N", 0.1667, 0.6677, 0.0129], ["N", 0.3311, 0.9965, 0.0139], ["N", 0.173, 0.1697, 0.0141], ["N", 0.3348, 0.5022, 0.0139], ["N", 0.5035, 0.8319, 0.0139], ["N", 0.5002, 0.3317, 0.0137], ["N", 0.6666, 0.6687, 0.0131], ["N", 0.8346, 0.0062, 0.0146], ["N", 0.6648, 0.167, 0.014], ["N", 0.8353, 0.5007, 0.0136], ["N", 0.9953, 0.8312, 0.0159], ["N", 0.9998, 0.3345, 0.0133], ["Ga", 0.1667, 0.666, 0.0562], ["Ga", 0.3335, 0.0005, 0.0566], ["Ga", 0.1693, 0.1685, 0.0567], ["Ga", 0.3338, 0.5005, 0.0563], ["Ga", 0.5005, 0.8328, 0.0563], ["Ga", 0.5001, 0.3329, 0.0561], ["Ga", 0.6663, 0.6672, 0.0561], ["Ga", 0.8322, 0.0008, 0.0569], ["Ga", 0.6668, 0.1671, 0.0564], ["Ga", 0.8338, 0.4997, 0.0563], ["Ga", 0.9992, 0.8323, 0.0579], ["Ga", 0.9998, 0.3333, 0.056], ["N", 0.0, 0.5, 0.0707], ["N", 0.1667, 0.8333, 0.0707], ["N", 0.0, 0.0, 0.0707], ["N", 0.1667, 0.3333, 0.0707], ["N", 0.3333, 0.6667, 0.0707], ["N", 0.3333, 0.1667, 0.0707], ["N", 0.5, 0.5, 0.0707], ["N", 0.6667, 0.8333, 0.0707], ["N", 0.5, 0.0, 0.0707], ["N", 0.6667, 0.3333, 0.0707], ["N", 0.8333, 0.6667, 0.0707], ["N", 0.8333, 0.1667, 0.0707], ["Ga", 0.0, 0.5, 0.1134], ["Ga", 0.1667, 0.8333, 0.1134], ["Ga", 0.0, 0.0, 0.1134], ["Ga", 0.1667, 0.3333, 0.1134], ["Ga", 0.3333, 0.6667, 0.1134], ["Ga", 0.3333, 0.1667, 0.1134], ["Ga", 0.5, 0.5, 0.1134], ["Ga", 0.6667, 0.8333, 0.1134], ["Ga", 0.5, 0.0, 0.1134], ["Ga", 0.6667, 0.3333, 0.1134], ["Ga", 0.8333, 0.6667, 0.1134], ["Ga", 0.8333, 0.1667, 0.1134], ["N", 0.1667, 0.6667, 0.1274], ["N", 0.3333, 1.0, 0.1274], ["N", 0.1667, 0.1667, 0.1274], ["N", 0.3333, 0.5, 0.1274], ["N", 0.5, 0.8333, 0.1274], ["N", 0.5, 0.3333, 0.1274], ["N", 0.6667, 0.6667, 0.1274], ["N", 0.8333, 1.0, 0.1274], ["N", 0.6667, 0.1667, 0.1274], ["N", 0.8333, 0.5, 0.1274], ["N", 0.0, 0.8333, 0.1274], ["N", 1.0, 0.3333, 0.1274], ["Ga", 0.1667, 0.6667, 0.1701], ["Ga", 0.3333, 1.0, 0.1701], ["Ga", 0.1667, 0.1667, 0.1701], ["Ga", 0.3333, 0.5, 0.1701], ["Ga", 0.5, 0.8333, 0.1701], ["Ga", 0.5, 0.3333, 0.1701], ["Ga", 0.6667, 0.6667, 0.1701], ["Ga", 0.8333, 1.0, 0.1701], ["Ga", 0.6667, 0.1667, 0.1701], ["Ga", 0.8333, 0.5, 0.1701], ["Ga", 0.0, 0.8333, 0.1701], ["Ga", 1.0, 0.3333, 0.1701], ["N", 0.0, 0.5, 0.184], ["N", 0.1667, 0.8333, 0.184], ["N", 0.0, 0.0, 0.184], ["N", 0.1667, 0.3333, 0.184], ["N", 0.3333, 0.6667, 0.184], ["N", 0.3333, 0.1667, 0.184], ["N", 0.5, 0.5, 0.184], ["N", 0.6667, 0.8333, 0.184], ["N", 0.5, 0.0, 0.184], ["N", 0.6667, 0.3333, 0.184], ["N", 0.8333, 0.6667, 0.184], ["N", 0.8333, 0.1667, 0.184], ["Ga", 0.0, 0.5, 0.2268], ["Ga", 0.1667, 0.8333, 0.2268], ["Ga", 0.0, 0.0, 0.2268], ["Ga", 0.1667, 0.3333, 0.2268], ["Ga", 0.3333, 0.6667, 0.2268], ["Ga", 0.3333, 0.1667, 0.2268], ["Ga", 0.5, 0.5, 0.2268], ["Ga", 0.6667, 0.8333, 0.2268], ["Ga", 0.5, 0.0, 0.2268], ["Ga", 0.6667, 0.3333, 0.2268], ["Ga", 0.8333, 0.6667, 0.2268], ["Ga", 0.8333, 0.1667, 0.2268], ["N", 0.1667, 0.6667, 0.2407], ["N", 0.3333, 1.0, 0.2407], ["N", 0.1667, 0.1667, 0.2407], ["N", 0.3333, 0.5, 0.2407], ["N", 0.5, 0.8333, 0.2407], ["N", 0.5, 0.3333, 0.2407], ["N", 0.6667, 0.6667, 0.2407], ["N", 0.8333, 1.0, 0.2407], ["N", 0.6667, 0.1667, 0.2407], ["N", 0.8333, 0.5, 0.2407], ["N", 0.0, 0.8333, 0.2407], ["N", 1.0, 0.3333, 0.2407], ["H", 0.3333, 1.0, 0.263], ["H", 0.1667, 0.1667, 0.263], ["H", 0.3333, 0.5, 0.263], ["H", 0.5, 0.8333, 0.263], ["H", 0.6667, 0.6667, 0.263], ["H", 0.6667, 0.1667, 0.263], ["H", 0.8333, 0.5, 0.263], ["H", 0.0, 0.8333, 0.263], ["H", 1.0, 0.3333, 0.263], ["O", 0.351, 0.1547, 0.9579], ["O", 0.5709, 0.9577, 0.8352], ["O", 0.7391, 0.0808, 0.8987], ["Ho", 0.4215, 0.7148, 0.8064], ["Ho", 0.6002, 0.6062, 0.7384], ["Ho", 0.1597, 0.6615, 0.6829], ["O", 0.6539, 0.8253, 0.7999], ["O", 0.774, 0.6272, 0.7072], ["Ho", 0.5155, 0.8719, 0.877], ["Ho", 0.8657, 0.2571, 0.7497], ["Ho", 0.997, 0.3198, 0.6786], ["O", 0.3842, 0.8632, 0.7793], ["O", 0.4551, 0.5237, 0.816], ["O", 0.5018, 0.494, 0.9595], ["O", 0.5109, 0.4867, 0.655], ["O", 0.2372, 0.9073, 0.8428], ["O", 0.3979, 0.3072, 0.8877], ["O", 0.3416, 0.7203, 0.7105], ["O", 0.351, 0.688, 0.854], ["Ho", 0.224, 0.9065, 0.7517], ["Ho", 0.8196, 0.7502, 0.8782], ["O", 0.1966, 0.6803, 0.9068], ["O", 0.8374, 0.6432, 0.6505], ["Ho", 0.701, 0.6684, 0.8097], ["Ho", 0.5098, 0.0638, 0.8017], ["Ho", 0.7649, 0.9836, 0.6763], ["O", 0.5151, 0.9941, 0.6533], ["O", 0.6972, 0.8575, 0.9579], ["O", 0.4147, 0.999, 0.7213], ["O", 0.8158, 0.164, 0.9584], ["O", 0.9481, 0.8675, 0.9164], ["Si", 0.9805, 0.84, 0.9494], ["Ho", 0.7537, 0.4164, 0.8576], ["Ho", 0.8458, 0.4958, 0.9294], ["Ho", 0.0724, 0.1147, 0.7457], ["O", 0.1695, 0.328, 0.6553], ["O", 0.0783, 0.7063, 0.7772], ["O", 0.1872, 0.552, 0.7956], ["Ho", 0.4127, 0.3119, 0.7974], ["Si", 0.1155, 0.2, 0.8742], ["Ho", 0.3012, 0.8475, 0.9378], ["O", 0.9915, 0.9784, 0.9649], ["O", 0.3784, 0.1144, 0.7753], ["O", 0.3052, 0.6512, 0.6512], ["O", 0.1909, 0.189, 0.805], ["O", 0.4928, 0.9827, 0.961], ["O", 0.3394, 0.6793, 0.9582], ["Ho", 0.6255, 0.1579, 0.9333], ["Si", 0.8554, 0.2135, 0.8784], ["O", 0.3951, 0.491, 0.7103], ["O", 0.0089, 0.5068, 0.9575], ["Ho", 0.4259, 0.5023, 0.8667], ["O", 0.513, 0.2665, 0.6904], ["O", 0.9499, 0.3527, 0.8976], ["O", 0.669, 0.5617, 0.853], ["O", 0.639, 0.8216, 0.7104], ["Si", 0.0476, 0.5703, 0.7958], ["Ho", 0.8788, 0.0435, 0.9338], ["O", 0.073, 0.7624, 0.7145], ["Ho", 0.1455, 0.4688, 0.9273], ["O", 0.9067, 0.1497, 0.7897], ["O", 0.0646, 0.9467, 0.7705], ["O", 0.3521, 0.5126, 0.9106], ["Ho", 0.1005, 0.9681, 0.818], ["Ho", 0.1479, 0.6961, 0.8628], ["Ho", 0.3303, 0.3094, 0.9337], ["O", 0.7965, 0.2368, 0.8479], ["O", 0.6442, 0.1172, 0.7618], ["O", 0.6447, 0.8059, 0.6494], ["Ho", 0.3276, 0.2996, 0.6823], ["Ho", 0.3712, 0.0301, 0.6762], ["O", 0.5132, 0.2354, 0.8313], ["O", 0.3069, 0.1487, 0.6495], ["O", 0.8546, 0.6834, 0.9591], ["O", 0.176, 0.3399, 0.9602], ["Ho", 0.3743, 0.1189, 0.8693], ["O", 0.7667, 0.6326, 0.7693], ["O", 0.8237, 0.1737, 0.652], ["O", 0.9475, 0.9758, 0.6559], ["O", 0.1054, 0.2081, 0.9094], ["O", 0.1232, 0.8397, 0.9597], ["O", 0.8774, 0.858, 0.8351], ["O", 0.4303, 0.992, 0.9006], ["O", 0.9451, 0.1369, 0.8643], ["Ho", 0.2571, 0.5289, 0.7405], ["O", 0.1539, 0.0844, 0.8629], ["O", 0.7679, 0.3688, 0.7215], ["O", 0.9784, 0.4875, 0.6553], ["O", 0.4597, 0.6682, 0.7602], ["Ho", 0.901, 0.5882, 0.7424], ["O", 0.2117, 0.113, 0.7136], ["Ho", 0.7886, 0.0107, 0.8235], ["Ho", 0.5211, 0.6718, 0.9378], ["Ho", 0.4733, 0.6641, 0.6773], ["O", 0.0658, 0.4763, 0.7141], ["O", 0.6894, 0.3454, 0.9595], ["Ho", 0.5128, 0.8783, 0.7395], ["O", 0.6852, 0.3263, 0.8993], ["O", 0.16, 0.8374, 0.6558], ["O", 0.6181, 0.7485, 0.8915], ["O", 0.1927, 0.347, 0.8559], ["O", 0.1353, 0.3242, 0.7594], ["O", 0.9071, 0.6113, 0.8847], ["O", 0.9916, 0.5611, 0.829], ["Ho", 0.7112, 0.4546, 0.6784], ["Ho", 0.5382, 0.2253, 0.7365], ["O", 0.9266, 0.4404, 0.7771], ["Ho", 0.9622, 0.8106, 0.6792], ["Ho", 0.1024, 0.3208, 0.8079], ["O", 0.5135, 0.3928, 0.7561], ["O", 0.9108, 0.1415, 0.714]]}, "structure_after_r2scan": {"lattice_angstrom": [[9.567, 5.524, 0.0], [-9.567, 5.524, 0.0], [0.0, 0.0, 45.813]], "sites_fractional": [["Ga", 0.9964, 0.4978, 0.6155], ["Ga", 0.1662, 0.8338, 0.6142], ["Ga", 0.9947, 0.997, 0.6156], ["Ga", 0.1694, 0.3322, 0.6156], ["Ga", 0.3299, 0.6632, 0.6121], ["Ga", 0.3277, 0.1615, 0.6116], ["Ga", 0.5003, 0.5005, 0.6141], ["Ga", 0.664, 0.8315, 0.6111], ["Ga", 0.4979, 0.9946, 0.614], ["Ga", 0.6622, 0.3284, 0.6033], ["Ga", 0.8298, 0.6633, 0.6121], ["Ga", 0.833, 0.1668, 0.6138], ["N", 0.1606, 0.6642, 0.5997], ["N", 0.332, 0.9964, 0.5985], ["N", 0.1599, 0.1629, 0.5994], ["N", 0.3323, 0.4963, 0.5989], ["N", 0.4963, 0.8303, 0.5978], ["N", 0.4962, 0.3317, 0.5981], ["N", 0.6654, 0.664, 0.598], ["N", 0.8329, 0.0011, 0.599], ["N", 0.6656, 0.1624, 0.5983], ["N", 0.8322, 0.496, 0.5981], ["N", 0.9988, 0.833, 0.5997], ["N", 0.0016, 0.3345, 0.6005], ["Ga", 0.1658, 0.6667, 0.5567], ["Ga", 0.333, 0.9988, 0.5562], ["Ga", 0.1643, 0.1662, 0.5567], ["Ga", 0.3327, 0.499, 0.5565], ["Ga", 0.4992, 0.8328, 0.5558], ["Ga", 0.4971, 0.3337, 0.555], ["Ga", 0.6661, 0.6661, 0.5559], ["Ga", 0.8342, 0.0003, 0.5564], ["Ga", 0.6666, 0.1632, 0.5551], ["Ga", 0.8361, 0.5019, 0.555], ["Ga", 0.0008, 0.8347, 0.5567], ["Ga", 0.0012, 0.334, 0.5572], ["N", 0.0, 0.5, 0.5418], ["N", 0.1667, 0.8333, 0.5418], ["N", 0.0, 0.0, 0.5418], ["N", 0.1667, 0.3333, 0.5418], ["N", 0.3333, 0.6667, 0.5418], ["N", 0.3333, 0.1667, 0.5418], ["N", 0.5, 0.5, 0.5418], ["N", 0.6667, 0.8333, 0.5418], ["N", 0.5, 0.0, 0.5418], ["N", 0.6667, 0.3333, 0.5418], ["N", 0.8333, 0.6667, 0.5418], ["N", 0.8333, 0.1667, 0.5418], ["Ga", 0.0, 0.5, 0.4991], ["Ga", 0.1667, 0.8333, 0.4991], ["Ga", 0.0, 0.0, 0.4991], ["Ga", 0.1667, 0.3333, 0.4991], ["Ga", 0.3333, 0.6667, 0.4991], ["Ga", 0.3333, 0.1667, 0.4991], ["Ga", 0.5, 0.5, 0.4991], ["Ga", 0.6667, 0.8333, 0.4991], ["Ga", 0.5, 0.0, 0.4991], ["Ga", 0.6667, 0.3333, 0.4991], ["Ga", 0.8333, 0.6667, 0.4991], ["Ga", 0.8333, 0.1667, 0.4991], ["N", 0.1667, 0.6667, 0.4851], ["N", 0.3333, 1.0, 0.4851], ["N", 0.1667, 0.1667, 0.4851], ["N", 0.3333, 0.5, 0.4851], ["N", 0.5, 0.8333, 0.4851], ["N", 0.5, 0.3333, 0.4851], ["N", 0.6667, 0.6667, 0.4851], ["N", 0.8333, 1.0, 0.4851], ["N", 0.6667, 0.1667, 0.4851], ["N", 0.8333, 0.5, 0.4851], ["N", 0.0, 0.8333, 0.4851], ["N", 1.0, 0.3333, 0.4851], ["Ga", 0.1667, 0.6667, 0.4424], ["Ga", 0.3333, 1.0, 0.4424], ["Ga", 0.1667, 0.1667, 0.4424], ["Ga", 0.3333, 0.5, 0.4424], ["Ga", 0.5, 0.8333, 0.4424], ["Ga", 0.5, 0.3333, 0.4424], ["Ga", 0.6667, 0.6667, 0.4424], ["Ga", 0.8333, 1.0, 0.4424], ["Ga", 0.6667, 0.1667, 0.4424], ["Ga", 0.8333, 0.5, 0.4424], ["Ga", 0.0, 0.8333, 0.4424], ["Ga", 1.0, 0.3333, 0.4424], ["N", 0.0, 0.5, 0.4284], ["N", 0.1667, 0.8333, 0.4284], ["N", 0.0, 0.0, 0.4284], ["N", 0.1667, 0.3333, 0.4284], ["N", 0.3333, 0.6667, 0.4284], ["N", 0.3333, 0.1667, 0.4284], ["N", 0.5, 0.5, 0.4284], ["N", 0.6667, 0.8333, 0.4284], ["N", 0.5, 0.0, 0.4284], ["N", 0.6667, 0.3333, 0.4284], ["N", 0.8333, 0.6667, 0.4284], ["N", 0.8333, 0.1667, 0.4284], ["Ga", 0.0, 0.5, 0.3857], ["Ga", 0.1667, 0.8333, 0.3857], ["Ga", 0.0, 0.0, 0.3857], ["Ga", 0.1667, 0.3333, 0.3857], ["Ga", 0.3333, 0.6667, 0.3857], ["Ga", 0.3333, 0.1667, 0.3857], ["Ga", 0.5, 0.5, 0.3857], ["Ga", 0.6667, 0.8333, 0.3857], ["Ga", 0.5, 0.0, 0.3857], ["Ga", 0.6667, 0.3333, 0.3857], ["Ga", 0.8333, 0.6667, 0.3857], ["Ga", 0.8333, 0.1667, 0.3857], ["N", 0.1667, 0.6667, 0.3717], ["N", 0.3333, 1.0, 0.3717], ["N", 0.1667, 0.1667, 0.3717], ["N", 0.3333, 0.5, 0.3717], ["N", 0.5, 0.8333, 0.3717], ["N", 0.5, 0.3333, 0.3717], ["N", 0.6667, 0.6667, 0.3717], ["N", 0.8333, 1.0, 0.3717], ["N", 0.6667, 0.1667, 0.3717], ["N", 0.8333, 0.5, 0.3717], ["N", 0.0, 0.8333, 0.3717], ["N", 1.0, 0.3333, 0.3717], ["H", 0.3333, 1.0, 0.3494], ["H", 0.1667, 0.1667, 0.3494], ["H", 0.3333, 0.5, 0.3494], ["H", 0.5, 0.8333, 0.3494], ["H", 0.6667, 0.6667, 0.3494], ["H", 0.6667, 0.1667, 0.3494], ["H", 0.8333, 0.5, 0.3494], ["H", 0.0, 0.8333, 0.3494], ["H", 1.0, 0.3333, 0.3494], ["Ga", 0.0033, 0.5025, 0.9973], ["Ga", 0.1648, 0.8367, 0.0015], ["Ga", 0.0023, 0.0048, 0.0047], ["Ga", 0.1671, 0.3343, 0.9974], ["Ga", 0.3375, 0.6727, 0.9982], ["Ga", 0.3349, 0.1659, 0.9972], ["Ga", 0.5037, 0.501, 0.9997], ["Ga", 0.6735, 0.8431, 0.9988], ["Ga", 0.5014, 0.0008, 0.0003], ["Ga", 0.666, 0.3319, 0.9988], ["Ga", 0.8337, 0.6701, 0.001], ["Ga", 0.8346, 0.1702, 0.9989], ["N", 0.1687, 0.6698, 0.0125], ["N", 0.3331, 0.0005, 0.0138], ["N", 0.172, 0.1725, 0.0139], ["N", 0.3341, 0.5028, 0.0121], ["N", 0.5022, 0.8345, 0.0139], ["N", 0.5012, 0.3334, 0.0134], ["N", 0.6687, 0.671, 0.0136], ["N", 0.8358, 0.0067, 0.015], ["N", 0.6682, 0.1679, 0.0138], ["N", 0.8356, 0.5023, 0.0125], ["N", 0.9994, 0.8341, 0.0155], ["N", 0.0026, 0.3373, 0.0127], ["Ga", 0.1671, 0.6665, 0.056], ["Ga", 0.3338, 0.0009, 0.0564], ["Ga", 0.1692, 0.1692, 0.0564], ["Ga", 0.333, 0.5003, 0.0555], ["Ga", 0.5002, 0.8332, 0.0562], ["Ga", 0.5001, 0.333, 0.056], ["Ga", 0.6666, 0.6675, 0.0563], ["Ga", 0.8324, 0.0009, 0.057], ["Ga", 0.6672, 0.1669, 0.0563], ["Ga", 0.8337, 0.4998, 0.0559], ["Ga", 0.9998, 0.8328, 0.0578], ["Ga", 0.0005, 0.3337, 0.0557], ["N", 0.0, 0.5, 0.0707], ["N", 0.1667, 0.8333, 0.0707], ["N", 0.0, 0.0, 0.0707], ["N", 0.1667, 0.3333, 0.0707], ["N", 0.3333, 0.6667, 0.0707], ["N", 0.3333, 0.1667, 0.0707], ["N", 0.5, 0.5, 0.0707], ["N", 0.6667, 0.8333, 0.0707], ["N", 0.5, 0.0, 0.0707], ["N", 0.6667, 0.3333, 0.0707], ["N", 0.8333, 0.6667, 0.0707], ["N", 0.8333, 0.1667, 0.0707], ["Ga", 0.0, 0.5, 0.1134], ["Ga", 0.1667, 0.8333, 0.1134], ["Ga", 0.0, 0.0, 0.1134], ["Ga", 0.1667, 0.3333, 0.1134], ["Ga", 0.3333, 0.6667, 0.1134], ["Ga", 0.3333, 0.1667, 0.1134], ["Ga", 0.5, 0.5, 0.1134], ["Ga", 0.6667, 0.8333, 0.1134], ["Ga", 0.5, 0.0, 0.1134], ["Ga", 0.6667, 0.3333, 0.1134], ["Ga", 0.8333, 0.6667, 0.1134], ["Ga", 0.8333, 0.1667, 0.1134], ["N", 0.1667, 0.6667, 0.1274], ["N", 0.3333, 1.0, 0.1274], ["N", 0.1667, 0.1667, 0.1274], ["N", 0.3333, 0.5, 0.1274], ["N", 0.5, 0.8333, 0.1274], ["N", 0.5, 0.3333, 0.1274], ["N", 0.6667, 0.6667, 0.1274], ["N", 0.8333, 1.0, 0.1274], ["N", 0.6667, 0.1667, 0.1274], ["N", 0.8333, 0.5, 0.1274], ["N", 0.0, 0.8333, 0.1274], ["N", 1.0, 0.3333, 0.1274], ["Ga", 0.1667, 0.6667, 0.1701], ["Ga", 0.3333, 1.0, 0.1701], ["Ga", 0.1667, 0.1667, 0.1701], ["Ga", 0.3333, 0.5, 0.1701], ["Ga", 0.5, 0.8333, 0.1701], ["Ga", 0.5, 0.3333, 0.1701], ["Ga", 0.6667, 0.6667, 0.1701], ["Ga", 0.8333, 1.0, 0.1701], ["Ga", 0.6667, 0.1667, 0.1701], ["Ga", 0.8333, 0.5, 0.1701], ["Ga", 0.0, 0.8333, 0.1701], ["Ga", 1.0, 0.3333, 0.1701], ["N", 0.0, 0.5, 0.184], ["N", 0.1667, 0.8333, 0.184], ["N", 0.0, 0.0, 0.184], ["N", 0.1667, 0.3333, 0.184], ["N", 0.3333, 0.6667, 0.184], ["N", 0.3333, 0.1667, 0.184], ["N", 0.5, 0.5, 0.184], ["N", 0.6667, 0.8333, 0.184], ["N", 0.5, 0.0, 0.184], ["N", 0.6667, 0.3333, 0.184], ["N", 0.8333, 0.6667, 0.184], ["N", 0.8333, 0.1667, 0.184], ["Ga", 0.0, 0.5, 0.2268], ["Ga", 0.1667, 0.8333, 0.2268], ["Ga", 0.0, 0.0, 0.2268], ["Ga", 0.1667, 0.3333, 0.2268], ["Ga", 0.3333, 0.6667, 0.2268], ["Ga", 0.3333, 0.1667, 0.2268], ["Ga", 0.5, 0.5, 0.2268], ["Ga", 0.6667, 0.8333, 0.2268], ["Ga", 0.5, 0.0, 0.2268], ["Ga", 0.6667, 0.3333, 0.2268], ["Ga", 0.8333, 0.6667, 0.2268], ["Ga", 0.8333, 0.1667, 0.2268], ["N", 0.1667, 0.6667, 0.2407], ["N", 0.3333, 1.0, 0.2407], ["N", 0.1667, 0.1667, 0.2407], ["N", 0.3333, 0.5, 0.2407], ["N", 0.5, 0.8333, 0.2407], ["N", 0.5, 0.3333, 0.2407], ["N", 0.6667, 0.6667, 0.2407], ["N", 0.8333, 1.0, 0.2407], ["N", 0.6667, 0.1667, 0.2407], ["N", 0.8333, 0.5, 0.2407], ["N", 0.0, 0.8333, 0.2407], ["N", 1.0, 0.3333, 0.2407], ["H", 0.3333, 1.0, 0.263], ["H", 0.1667, 0.1667, 0.263], ["H", 0.3333, 0.5, 0.263], ["H", 0.5, 0.8333, 0.263], ["H", 0.6667, 0.6667, 0.263], ["H", 0.6667, 0.1667, 0.263], ["H", 0.8333, 0.5, 0.263], ["H", 0.0, 0.8333, 0.263], ["H", 1.0, 0.3333, 0.263], ["O", 0.3342, 0.162, 0.9579], ["O", 0.6303, 0.9719, 0.8328], ["O", 0.8015, 0.0854, 0.8932], ["Ho", 0.4793, 0.7278, 0.8053], ["Ho", 0.6274, 0.6107, 0.7399], ["Ho", 0.1826, 0.6729, 0.6826], ["O", 0.7048, 0.8236, 0.7969], ["O", 0.7987, 0.6219, 0.7081], ["Ho", 0.5812, 0.8982, 0.8761], ["Ho", 0.8848, 0.2601, 0.752], ["Ho", 0.0098, 0.3277, 0.6804], ["O", 0.4173, 0.867, 0.7796], ["O", 0.5088, 0.5443, 0.8154], ["O", 0.5125, 0.506, 0.9594], ["O", 0.5027, 0.499, 0.6539], ["O", 0.3162, 0.935, 0.8378], ["O", 0.4496, 0.3384, 0.8892], ["O", 0.367, 0.7368, 0.7098], ["O", 0.4208, 0.7115, 0.8538], ["Ho", 0.2481, 0.9098, 0.7525], ["Ho", 0.8512, 0.7591, 0.8793], ["O", 0.2202, 0.701, 0.901], ["O", 0.8344, 0.6365, 0.6511], ["Ho", 0.7627, 0.6771, 0.81], ["Ho", 0.5264, 0.0613, 0.8041], ["Ho", 0.8018, 0.9922, 0.6793], ["O", 0.5026, 0.0019, 0.6532], ["O", 0.6864, 0.8588, 0.9596], ["O", 0.4344, 0.0099, 0.7228], ["O", 0.8378, 0.1706, 0.9583], ["O", 0.9866, 0.8865, 0.9151], ["Si", 0.996, 0.8516, 0.9487], ["Ho", 0.7853, 0.4287, 0.8593], ["Ho", 0.8366, 0.501, 0.9341], ["Ho", 0.1207, 0.1432, 0.7527], ["O", 0.1752, 0.3296, 0.6564], ["O", 0.1146, 0.7026, 0.7741], ["O", 0.202, 0.5751, 0.8121], ["Ho", 0.4428, 0.3263, 0.8], ["Si", 0.1788, 0.2227, 0.8688], ["Ho", 0.3168, 0.8624, 0.9345], ["O", 0.9964, 0.9847, 0.9645], ["O", 0.3961, 0.1173, 0.7789], ["O", 0.3202, 0.6542, 0.6517], ["O", 0.2139, 0.2033, 0.8014], ["O", 0.4958, 0.9979, 0.9604], ["O", 0.3419, 0.6883, 0.9564], ["Ho", 0.6594, 0.1506, 0.9328], ["Si", 0.9133, 0.2262, 0.8744], ["O", 0.4228, 0.5057, 0.7109], ["O", 0.0126, 0.5139, 0.9566], ["Ho", 0.477, 0.5321, 0.8666], ["O", 0.5363, 0.2809, 0.6915], ["O", 0.9989, 0.3437, 0.8988], ["O", 0.7046, 0.5754, 0.8531], ["O", 0.666, 0.8275, 0.7113], ["Si", 0.0663, 0.5853, 0.7994], ["Ho", 0.9744, 0.1257, 0.9335], ["O", 0.0985, 0.7754, 0.7142], ["Ho", 0.1707, 0.5064, 0.9258], ["O", 0.9404, 0.1525, 0.7867], ["O", 0.0951, 0.9536, 0.7723], ["O", 0.3654, 0.5237, 0.9096], ["Ho", 0.1591, 0.9897, 0.8178], ["Ho", 0.2262, 0.7188, 0.8544], ["Ho", 0.3537, 0.3278, 0.9317], ["O", 0.865, 0.2794, 0.8465], ["O", 0.6634, 0.1246, 0.7628], ["O", 0.6607, 0.831, 0.6505], ["Ho", 0.3494, 0.3162, 0.6827], ["Ho", 0.3724, 0.0391, 0.6789], ["O", 0.56, 0.2568, 0.8322], ["O", 0.3212, 0.1604, 0.6506], ["O", 0.8647, 0.696, 0.9588], ["O", 0.1582, 0.3231, 0.9563], ["Ho", 0.4513, 0.1604, 0.8723], ["O", 0.7967, 0.6235, 0.7683], ["O", 0.8348, 0.1731, 0.6542], ["O", 0.9638, 0.9708, 0.6565], ["O", 0.1576, 0.2128, 0.9036], ["O", 0.1365, 0.846, 0.9594], ["O", 0.9279, 0.8722, 0.8358], ["O", 0.4782, 0.996, 0.9001], ["O", 0.012, 0.167, 0.8562], ["Ho", 0.2871, 0.544, 0.7381], ["O", 0.2325, 0.1171, 0.8586], ["O", 0.792, 0.3693, 0.7229], ["O", 0.9799, 0.4898, 0.6569], ["O", 0.4837, 0.6773, 0.7594], ["Ho", 0.9347, 0.5897, 0.7413], ["O", 0.251, 0.1439, 0.7172], ["Ho", 0.836, 0.0089, 0.8199], ["Ho", 0.5354, 0.6833, 0.9369], ["Ho", 0.496, 0.6779, 0.6773], ["O", 0.0897, 0.4952, 0.714], ["O", 0.6799, 0.3268, 0.9588], ["Ho", 0.5373, 0.8898, 0.7391], ["O", 0.6881, 0.2978, 0.8965], ["O", 0.1653, 0.838, 0.6557], ["O", 0.6471, 0.7474, 0.8921], ["O", 0.2566, 0.3714, 0.8517], ["O", 0.1665, 0.3589, 0.763], ["O", 0.8936, 0.5962, 0.8921], ["O", 0.0052, 0.6198, 0.8291], ["Ho", 0.7454, 0.447, 0.6804], ["Ho", 0.5541, 0.2305, 0.7381], ["O", 0.9579, 0.4412, 0.7825], ["Ho", 0.9699, 0.8005, 0.6791], ["Ho", 0.1199, 0.3362, 0.8093], ["O", 0.5292, 0.397, 0.7579], ["O", 0.9378, 0.1606, 0.7154]]}, "definitions": "The barrier for holes is the channel's valence edge less the insulator's, and that for electrons is the insulator's conduction edge less the channel's. By our own rule, the glass's valence edge passes over one filled level for every 20 anions, which in oxides usually puts it 0.2 to 0.7 eV under the highest, and with nitrogen can put it further. Its conduction edge passes over up to as many empty levels that are spread over fewer than ten atoms.", "run_times": ["r²SCAN and HSE06 on the channel's crystal in our DFT code (4 atoms): 11 s on 16 vCPUs (Intel Xeon).", "melt, quench and vibrations of the glass with PET-MAD, 6 runs (102 atoms): 1,659 to 2,259 s each on 4 vCPUs (AMD EPYC).", "r²SCAN relaxation of the glass in our DFT code, 6 runs (102 atoms): 188 to 782 s each on 16 vCPUs (AMD EPYC, Intel Xeon).", "levels of the glass in our DFT code, once with HSE06 and twice with dielectric-dependent PBE0, 6 runs (102 atoms): 270 to 829 s each on 16 vCPUs (AMD EPYC, Intel Xeon).", "melt and quench of the insulator on the channel with PET-MAD, 10 runs (279 atoms): 706 to 2,506 s each on 16 vCPUs (AMD EPYC, Intel Xeon).", "r²SCAN relaxation of the stack in our DFT code, 10 runs (369 atoms): 533 to 1,353 s each on 16 vCPUs (AMD EPYC, Intel Xeon)."]}